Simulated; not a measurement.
{"formula": "Zr5Sb", "space_group": "C2/m", "property": "electric field gradients and quadrupole couplings", "method": {"name": "r²SCAN", "program": "dft", "known_error": "In our tests on 74 crystals, 83 quadrupole couplings of various elements lay typically 10% from the measured ones, and within 25% four times in five, though small ones can be far off."}, "notes": ["The gradients are for atoms at rest. Vzz is the tensor's principal value of largest size. A coupling is the size of eQVzz/h, for the isotope's tabulated quadrupole moment Q (Stone, IAEA, INDC(NDS)-0833, 2021). A site's number counts its element's sites in the structure's order.", "Spin–orbit coupling is left out, which can move the gradients at and beside Sb. In our tests it moved some heavy elements' by next to nothing, and Bi's in Bi₂Se₃ by over half."], "caution": "Some of these results are doubtful; see the notes after them.", "values": {"sites": {"Zr1": {"Vzz_1e21_V_per_m2": 10.9, "asymmetry": 0.35, "isotope": "91Zr", "quadrupole_coupling_size_MHz": 46.4, "highest_NQR_line_MHz": 13.6}, "Zr2": {"Vzz_1e21_V_per_m2": -6.11, "asymmetry": 0.46, "isotope": "91Zr", "quadrupole_coupling_size_MHz": 26.0, "highest_NQR_line_MHz": 7.51}, "Zr3": {"Vzz_1e21_V_per_m2": 4.52, "asymmetry": 0.58, "isotope": "91Zr", "quadrupole_coupling_size_MHz": 19.2, "highest_NQR_line_MHz": 5.46}, "Sb": {"Vzz_1e21_V_per_m2": -5.07, "asymmetry": 0.33, "Vzz_axis": "along b", "isotope": "121Sb", "quadrupole_coupling_size_MHz": 66.6, "highest_NQR_line_MHz": 19.6}}}, "structure": {"cell": {"a": 10.484, "b": 4.117, "c": 6.641, "beta": 107.69}, "sites": [["Zr", "2a", 0, 0, 0], ["Zr", "4i", 0.3313, 0, 0.6642], ["Zr", "4i", 0.3344, 0, 0.1642], ["Sb", "2c", 0, 0, 0.5]], "relaxed_in": "r²SCAN", "starting_structure": "a calculated one from the Alexandria database"}, "ground_state": {"method": "r²SCAN", "program": "dft", "energy_above_hull_meV_per_atom": 92, "magnetic_order": "none"}, "notes_on_the_results": {"notes": ["By Löwdin's projections, Sb's p orbital along the axis of Vzz holds 1.28 electrons, and the two across it 1.24 each on average. These counts move charge from anions to cations, so they compare only between sites with like neighbours, and to about 0.03 electron. In our tests an imbalance of under 0.2 electron followed the gradient poorly.", "At Zr1, Zr2 and Zr3, a coarser mesh of k-points may change the gradient by up to a quarter, or by 0.04 × 10²¹ V/m² where it is small."]}, "run_times": {"this_property": ["r²SCAN single point with electric field gradients, 2 runs (6 atoms): 24 s (1,536 k-points) and 32 s (3,240 k-points) on 16 vCPUs (Intel Xeon).", "r²SCAN single point (6 atoms, 672 k-points): 38 s on 4 vCPUs (Intel Xeon).", "Together these used 17 vCPU-minutes."]}}